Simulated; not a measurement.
{"formula": "Zn4BeS5", "space_group": "I-4m2", "property": "point defect", "of": {"defect": "Zn on S's site", "site": ["S", "2c", 0, 0.5, 0.25]}, "method": {"name": "HSE06 supercell at one k-point, with the atoms held where r²SCAN left them after a search in PBEsol, and corrected for its size", "program": "VASP 6.6.1, with our DFT code for the band gap and the permittivities, and pydefect 0.10.1 for the correction", "known_error": "This sort of defect wasn't checked systematically, but donors' levels deeper than 0.1 eV were 0.3 eV from measured ones on average, and anion vacancies' 0.5 eV."}, "notes": ["Only the nearest neighbours are listed, so longer bonds may be left out.", "The remaining notes are on the crystal's structure and ground state.", "The gap in r²SCAN is typically 20 to 30% too narrow, by our tests."], "caution": "Some of these results are doubtful; see the notes after them.", "values": {"host_band_gap_eV": 3.75, "stable_charges": null, "transition_levels": [{"charges": "+2/+1", "above_valence_band_eV": null, "below_conduction_band_eV": null}, {"charges": "+1/0", "above_valence_band_eV": null, "below_conduction_band_eV": null}, {"charges": "0/-2", "above_valence_band_eV": null, "below_conduction_band_eV": null}]}, "structure": {"cell": {"a": 3.726, "c": 26.625}, "sites": [["Zn", "4e", 0, 0, 0.1981], ["Zn", "4e", 0, 0, 0.4057], ["Be", "2a", 0, 0, 0], ["S", "2c", 0, 0.5, 0.25], ["S", "4f", 0, 0.5, 0.042], ["S", "4f", 0, 0.5, 0.6462]], "relaxed_in": "r²SCAN", "starting_structure": "a calculated one, made by putting other elements into a structure from the Materials Project or the Crystallography Open Database and relaxing it with the learned potential PET-OMat"}, "ground_state": {"method": "r²SCAN", "program": "our DFT code", "energy_above_hull_meV_per_atom": 22, "magnetic_order": "none"}, "notes_on_the_results": {"notes": ["Charges from +2 to −4 were calculated, in a supercell of 90 atoms whose images lie 11.2 Å apart. There, at one mean-value k-point, away from Γ, VASP relaxed 25 defect structures with PBEsol, and then, with r²SCAN, the best at each charge that the defect held. A relaxation stops, often at its first step in the second functional, once it is predicted to gain under 4 meV more in the first or 8 meV in the second, and that gain is counted. One that runs out of steps may have up to 50 meV left. The size correction (after Kumagai and Oba) uses a static permittivity of 8.2 to 8.5 by axis. Of three sites it is on the one that is lowest at a charge of −4, by 0.04 and 0.55 eV in PBEsol. Its other charges were started only there, and on another site its levels may differ.", "VASP then ran HSE06 on four of the defect's structures and on the perfect cell, with the atoms held. Those are the states that were stable in r²SCAN or might become so, and the hybrid hasn't tested any other charge. The valence-band top is the perfect cell's highest level, moved by r²SCAN's step from its k-point to the true top, and the gap of 3.8 eV is HSE06's by our DFT code.", "As the Fermi level rises through the gap, the defect's charge seems to go from +2 to +1, then 0, then −2. (+2/+1) isn't settled, and came out 1.77 eV above the valence-band top and 1.99 eV below the conduction-band bottom. (+1/0) isn't settled, and came out 1.92 eV above the valence-band top and 1.83 eV below the conduction-band bottom. (0/−2) isn't settled: at a charge of −1, the search for a trapped hole found only one that has at most a quarter of its orbital on any one atom, and whose depth this method can't give. Such a carrier can still be a small polaron that one atom shares with its neighbours. By r²SCAN or r²SCAN+rVV10, with the self-interaction taken out, most that we examined had over two thirds of their orbital on seven atoms. Whatever that state's energy, the charges 0 and −2 cross 3.32 eV above the valence-band top and 0.43 eV below the conduction-band bottom. The charge of 0 may not be stable at all, since the state at a charge of −1 may lie lower.", "Counting from the valence-band top, the study from r²SCAN's energies, in the same gap, has (+2/+1) at 1.65 eV; (+1/0) at 1.88 eV; (0/−2) unsettled at 3.25 eV. Not all of that study's levels are settled.", "At a charge of −2, it has 4 Zn at 2.23 to 2.35 Å, where S had 4 Zn at 2.32 Å, and lies 0.5 Å off the site, and 2 Zn atoms have moved 0.7 to 0.8 Å off their sites. At a charge of 0, it has 4 Zn at 2.41 Å, where S had 4 Zn at 2.32 Å. At a charge of +1, with one unpaired electron and 38% of the atoms' spin on two Zn, it has 4 Zn at 2.54 to 2.57 Å, where S had 4 Zn at 2.32 Å. At a charge of +2, it has 4 Zn at 2.75 Å, where S had 4 Zn at 2.32 Å.", "The study in r²SCAN has these doubts, which the hybrid hasn't tested. A separate search, for the crystal's doping limits, found this defect lower, with a formation energy at the valence-band top of 5.96 eV at a charge of −1, though perhaps on another site. So a stable charge or a level may be missing or wrong here.", "HSE06 often makes so wide a gap too narrow, by a few tenths of an eV or, in the widest, by over 2 eV, so levels may lie further from one edge or both than is given, and one just inside the true gap may be missed."]}, "run_times": {"this_property": ["Our DFT code, r²SCAN single point (10 atoms, 49 k-points): 4 s on 4 vCPUs (Intel Xeon 6975P-C).", "Our DFT code, HSE06 single point with band energies (10 atoms, 25 k-points, bands at 3 k-points): 27 s on 16 vCPUs (AMD EPYC).", "Our DFT code, r²SCAN single point with band energies (10 atoms, 144 k-points, bands at 4 k-points): 11 s on 4 vCPUs (AMD EPYC).", "Our DFT code, r²SCAN DFPT Γ-point phonons, permittivity and Born charges with their ground state (10 atoms, 49 k-points, further k-points of its own for the field's response): 24 s on 16 vCPUs (AMD EPYC).", "pydefect, finite-size charge corrections, 39 runs: 2 to 5 s each on 4 vCPUs, summing to 1.8 min.", "Its runs, timed or not, include those on the perfect crystal, and the semilocal search for the defect's structures."]}}